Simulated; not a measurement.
{"formula": "Ca2PtGe3", "space_group": "Fmmm", "property": "relaxed structure and formation energy", "method": {"name": "r²SCAN", "program": "dft", "known_error": "On alloys and other crystals with few anions or none in our tests, it missed measured formation enthalpies by 0.05 eV per atom and volumes by 1.5% on average. Its competing phases and elements may have used any of our builds. Put on one zero, their energies agreed within 0.13 meV per atom in nine of ten, but about one magnetic run in fifty ended in another state."}, "notes": ["A learned potential took the relaxation's first steps, and DFT finished it. No distortion of lower symmetry was looked for, except any that an order of spins or orbitals brings, so the crystal may be unstable against one.", "The values with spin–orbit coupling rest on a further run, with no atom moved. All the others leave it out.", "The hull is built from a list of measured and predicted phases of these elements, in the same method. Most of those were relaxed by a learned potential and then loosely by DFT, which in a few left the potential's cell as it was.", "In our tests the cohesive energies of 22 transition metals missed by 0.4 eV per atom on average, and a compound carries its elements' errors in proportion.", "The states at the Fermi level are averaged over about 0.1 eV.", "A label such as Ca1 counts that element's sites, in the structure's order.", "The formation energy is relative to fcc Ca, fcc Pt and diamond Ge."], "caution": "Some of these results are doubtful; see the notes after them.", "structure": {"cell": {"a": 8.436, "b": 8.592, "c": 14.608}, "sites": [["Ca", "8f", 0.25, 0.25, 0.25], ["Ca", "8h", 0, 0.2426, 0], ["Pt", "8i", 0, 0, 0.167], ["Ge", "8i", 0, 0, 0.3323], ["Ge", "16n", 0.249, 0, 0.084]], "relaxed_in": "r²SCAN", "before_relaxation": {"source": "a calculated one from the Alexandria database", "space_group": "Fmmm", "cell": {"a": 8.513, "b": 8.625, "c": 14.743}, "sites": [["Ca", "8f", 0.25, 0.25, 0.25], ["Ca", "8h", 0, 0.2436, 0], ["Pt", "8i", 0, 0, 0.1671], ["Ge", "8i", 0, 0, 0.3322], ["Ge", "16n", 0.2484, 0, 0.0839]]}}, "values": {"formation_energy_eV_per_atom": -0.806, "energy_above_hull_meV_per_atom": 11, "cohesive_energy_eV_per_atom": 4.39, "band_gap_eV": 0.0, "states_at_fermi_level_per_eV_per_atom": 0.34, "unenhanced_sommerfeld_coefficient_mJ_per_K2_per_mol_of_atoms": 0.79, "density_g_per_cm3": 6.19, "volume_Å3_per_atom": 22.06, "magnetic_order": "none", "formation_energy_with_spin_orbit_eV_per_atom": -0.796, "band_gap_with_spin_orbit_eV": 0.0, "states_at_fermi_level_with_spin_orbit_per_eV_per_atom": 0.34, "dimensions_of_bonding": 3, "is_polar": false, "nearest_neighbours_Å": {"Pt–Ge": 2.41, "Ca–Ge": 3.2}, "neighbours": {"Ca1": "8 Ge at 3.24 Å and 4 Pt at 3.25 Å", "Ca2": "10 Ge (4 at 3.20 and 6 at 3.30 Å) and 2 Pt at 3.21 Å", "Pt": "3 Ge (1 at 2.41 and 2 at 2.42 Å) and 6 Ca (2 at 3.21 and 4 at 3.25 Å)", "Ge1": "1 Pt at 2.41 Å, 2 Ge at 2.44 Å and 6 Ca (4 at 3.24 and 2 at 3.30 Å)", "Ge2": "1 Pt at 2.42 Å, 2 Ge at 2.44 and 2.46 Å and 6 Ca (2 at 3.20, 2 at 3.24 and 2 at 3.30 Å)"}, "lowest_mixture_of_other_formulas": [{"formula": "CaPtGe2", "space_group": "Immm", "share_of_atoms": 0.444, "formation_energy_eV_per_atom": -0.787, "structure_is_from": "the Materials Project"}, {"formula": "Ca3PtGe3", "space_group": "C2/m", "share_of_atoms": 0.389, "formation_energy_eV_per_atom": -0.868, "structure_is_by_analogy": true}, {"formula": "CaGe2", "space_group": "R-3m", "share_of_atoms": 0.167, "formation_energy_eV_per_atom": -0.56, "structure_is_from": "the Materials Project"}], "energy_above_that_mixture_meV_per_atom": -25}, "measured": ["Measured on Ca2Ge3Pt (P6/mmm): volume 21.75 Å³/atom (diffraction)."], "notes_on_the_results": {"notes": ["The crystal lies 11 meV per atom above another structure of this formula, one from OQMD in space group P6/mmm. That structure has a formation energy of −0.817 eV per atom and 21.8 Å³ per atom, and is listed with 12 atoms in its primitive cell. On its own mesh of k-points, that structure's gap is zero in r²SCAN.", "No moments survive from a start with parallel spins."]}, "run_times": {"relaxation_and_ground_state": ["The learned potential PET-MAD, first guess at the structure, which DFT may not use (12 atoms): 10 s on 4 vCPUs (Intel Xeon).", "r²SCAN single point, 3 runs (12 atoms): from 15 s (32 k-points, spin-polarised) to 27 s (147 k-points, spin-polarised, light settings) on 4 vCPUs (Intel Xeon), summing to 58 s.", "r²SCAN single point (12 atoms, 360 k-points): 10 s on 16 vCPUs (AMD EPYC).", "r²SCAN relaxation, 2 runs (12 atoms, 5 steps): 10 s (147 k-points) and 22 s (360 k-points) on 16 vCPUs (AMD EPYC).", "r²SCAN single point with band energies (12 atoms, 192 k-points, bands at 160 k-points): 19 s on 16 vCPUs (AMD EPYC).", "r²SCAN single point with density of states (12 atoms, 75 k-points, 600-point k-mesh for the density of states): 14 s on 16 vCPUs (AMD EPYC).", "r²SCAN+SOC single point with density of states (12 atoms, 75 k-points, 600-point k-mesh for the density of states): 85 s on 16 vCPUs (Intel Xeon).", "Together these used 47 vCPU-minutes."]}}